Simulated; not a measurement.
{"formula": "Mg2Pt4Zn3", "space_group": "C2/m", "property": "electric field gradients and quadrupole couplings", "method": {"name": "r²SCAN", "program": "dft", "known_error": "These runs use's own PAW data, which differ from the ground state's."}, "notes": ["The gradients are for atoms at rest. Vzz is the tensor's principal value of largest size. A coupling is the size of eQVzz/h, for the isotope's tabulated quadrupole moment Q (Stone, IAEA, INDC(NDS)-0833, 2021). A site's number counts its element's sites in the structure's order.", "Spin–orbit coupling is left out, which can move the gradients at and beside Pt. In our tests it moved some heavy elements' by next to nothing, and Bi's in Bi₂Se₃ by over half."], "caution": "Some of these results are doubtful; see the notes after them.", "structure": {"cell": {"a": 8.278, "b": 4.032, "c": 8.209, "beta": 103.72}, "sites": [["Mg", "4i", 0.3254, 0, 0.7815], ["Pt", "4i", 0.0182, 0, 0.3339], ["Pt", "4i", 0.3357, 0, 0.1119], ["Zn", "2a", 0, 0, 0], ["Zn", "4i", 0.3454, 0, 0.4435]], "relaxed_in": "r²SCAN", "starting_structure": "a calculated one from the Alexandria database"}, "values": {"sites": {"Mg": {"Vzz_1e21_V_per_m2": 1.39, "asymmetry": 0.44, "isotope": "25Mg", "quadrupole_coupling_size_MHz": 6.69, "highest_NQR_line_MHz": 1.94}, "Pt1": {"Vzz_1e21_V_per_m2": -13.2, "asymmetry": 0.74, "Vzz_axis": "at 59° to its shortest bond (to Zn)"}, "Pt2": {"Vzz_1e21_V_per_m2": 19.7, "asymmetry": 0.03, "Vzz_axis": "at 49° to its shortest bond (to Mg)"}, "Zn1": {"Vzz_1e21_V_per_m2": -2.86, "asymmetry": 0.62, "isotope": "67Zn", "quadrupole_coupling_size_MHz": 8.44, "highest_NQR_line_MHz": 2.38}, "Zn2": {"Vzz_1e21_V_per_m2": -1.73, "asymmetry": 0.75, "isotope": "67Zn", "quadrupole_coupling_size_MHz": 5.1, "highest_NQR_line_MHz": 1.41}}}, "ground_state": {"method": "r²SCAN", "program": "dft", "energy_above_hull_meV_per_atom": 51, "magnetic_order": "none"}, "notes_on_the_results": {"notes": ["By Löwdin's projections in the DFT code, Pt1's d orbitals hold 9.37 electrons, and dxy + dx²−y² − (dxz + dyz)/2 − dz² is +0.05, with z along the axis of Vzz; Pt2's d orbitals hold 9.38 electrons, and dxy + dx²−y² − (dxz + dyz)/2 − dz² is −0.06, with z along the axis of Vzz. These counts move charge from anions to cations, so they compare only between sites with like neighbours, and to about 0.03 electron. A positive imbalance makes Vzz more positive, but uneven p orbitals, which aren't counted, often outweigh it.", "The gradient at Pt1 and Pt2 is what is left of large parts that cancel.", "At Mg, Zn1 and Zn2, a coarser mesh of k-points may change the gradient by up to a quarter, or by 0.04 × 10²¹ V/m² where it is small.", "We haven't compared a gradient at Pt1 and Pt2 with measurement, so the known error doesn't cover it."]}, "run_times": {"this_property": ["r²SCAN single point with electric field gradients (9 atoms, 3,072 k-points): 37 s on 16 vCPUs (Intel Xeon).", "r²SCAN single point with electric field gradients on a coarser k-mesh as a check (9 atoms, 1,536 k-points): 2.5 min on 4 vCPUs (Intel Xeon).", "r²SCAN single point (9 atoms, 720 k-points): 21 s on 16 vCPUs (Intel Xeon).", "Together these used 25 vCPU-minutes."]}}